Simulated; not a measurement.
{"formula": "C4H12Cu3Mo2N2O10", "space_group": "P-1", "property": "dielectric response", "method": {"name": "r²SCAN+U+rVV10 (U = 2.7 eV on Mo) finite displacements for the vibrations and the Born charges, by forces and Berry phases, and HSE06 perturbation theory for the electronic permittivity, at 0 K, in its magnetic order", "program": "dft", "known_error": "In our tests of this method on magnetic insulators in which HSE06 gave a value, most of them with a U, the electronic permittivity was typically 5% from the measured one (12 crystals, whose mean errors reached 10%), and the static one typically 7% (15, many measured at room temperature, whose mean errors reached 21%), but no tested crystal was molecular or hydrogen-bonded."}, "notes": ["Perturbation theory here doesn't take r²SCAN with spin, so the electronic permittivity is HSE06's, on the same structure.", "Harmonic stretches of bonds to H lie several per cent above the real ones.", "Any group that turns in the real crystal, and would add to the static permittivity, is held here in one orientation.", "The indices and the reflectance, at normal incidence, hold well below the gap and above the vibrations, and the polarisability is by Clausius and Mossotti's relation. A single permittivity is a mean over directions, and the single index and the reflectance follow from the mean electronic permittivity. The principal indices are listed lowest first, and the birefringence is their spread.", "Tensors have x along a and y in the plane of a and b, and a Born tensor is that of the atom at its site's listed position, with a row for each direction of the field. An element's sites are numbered in the structure's order.", "The listed frequencies are harmonic, at Γ and transverse, with each degenerate set given once. Stability away from Γ wasn't calculated.", "The remaining notes are on the crystal's structure and ground state.", "r²SCAN binds monovalent Cu in oxides too weakly against divalent Cu and the metal, by about 0.1 eV for each Cu atom in our test against measurement. So it makes Cu₂O unstable against CuO and Cu, though the real one is stable.", "r²SCAN+U+rVV10 can choose the wrong magnetic order, or give one to a crystal that really has none."], "caution": "Some of these results are doubtful; see the notes after them.", "structure": {"cell": {"a": 5.643, "b": 5.658, "c": 9.355, "alpha": 95.13, "beta": 91.89, "gamma": 100.23}, "sites": [["N", "2i", 0.0943, 0.518, 0.6492], ["H", "2i", 0.0776, 0.824, 0.4379], ["H", "2i", 0.0923, 0.1934, 0.3231], ["H", "2i", 0.242, 0.2138, 0.5759], ["H", "2i", 0.2521, 0.637, 0.6386], ["H", "2i", 0.2904, 0.4033, 0.0953], ["H", "2i", 0.275, 0.4777, 0.3771], ["Cu", "1a", 0, 0, 0], ["Cu", "2i", 0.1253, 0.4631, 0.8569], ["Mo", "2i", 0.4692, 0.9451, 0.1843], ["C", "2i", 0.0906, 0.3002, 0.549], ["C", "2i", 0.1036, 0.3598, 0.3932], ["O", "2i", 0.1256, 0.3546, 0.0545], ["O", "2i", 0.141, 0.904, 0.168], ["O", "2i", 0.361, 0.8348, 0.9158], ["O", "2i", 0.427, 0.337, 0.8253], ["O", "2i", 0.4656, 0.929, 0.6412]], "relaxed_in": "r²SCAN+U+rVV10 (U = 2.7 eV on Mo)", "starting_structure": "a measured one from the Crystallography Open Database"}, "values": {"static_permittivity": 6.45, "electronic_permittivity": 3.48, "ionic_permittivity": 2.97, "refractive_index": 1.87, "principal_refractive_indices": [1.83, 1.855, 1.914], "birefringence": 0.084, "reflectance_below_the_gap": 0.091, "electronic_polarisability_Å3_per_formula_unit": 31.6, "static_permittivity_tensor": [[6.79, -0.22, 0.11], [-0.22, 7.2, 0.04], [0.11, 0.04, 5.36]], "electronic_permittivity_tensor": [[3.48, -0.11, 0.1], [-0.11, 3.44, -0.05], [0.1, -0.05, 3.53]], "born_charges_e": [{"site": "N", "mean": -0.67, "tensor": [[-0.51, -0.06, -0.06], [-0.06, -0.67, 0.02], [-0.22, -0.13, -0.83]]}, {"site": "H1", "mean": 0.03, "tensor": [[-0.01, -0.05, 0.02], [-0.11, 0.03, -0.01], [0.03, -0.07, 0.07]]}, {"site": "H2", "mean": 0.1, "tensor": [[0.12, -0.05, -0.09], [-0.03, 0.11, 0.03], [-0.12, 0.09, 0.07]]}, {"site": "H3", "mean": 0.08, "tensor": [[0.08, -0.01, -0.01], [0.03, 0.08, 0], [0.04, -0.1, 0.08]]}, {"site": "H4", "mean": 0.39, "tensor": [[0.36, 0.28, 0.11], [0.35, 0.62, 0.09], [0.15, 0.21, 0.2]]}, {"site": "H5", "mean": 0.46, "tensor": [[0.51, 0.11, 0.08], [0.27, 0.56, 0.2], [0.2, 0.06, 0.3]]}, {"site": "H6", "mean": 0.0, "tensor": [[-0.06, -0.11, -0.02], [-0.05, -0.01, 0.02], [-0.05, 0.1, 0.07]]}, {"site": "Cu1", "mean": 1.85, "tensor": [[2.05, -0.59, 0.8], [0.34, 2.09, 0.15], [0.21, -0.09, 1.41]]}, {"site": "Cu2", "mean": 2.1, "tensor": [[2.01, 0.2, 0.01], [-0.29, 2.08, -0.16], [-0.2, -0.18, 2.23]]}, {"site": "Mo", "mean": 4.33, "tensor": [[4.67, -0.46, -0.22], [-0.16, 4.07, -0.38], [0.33, -0.09, 4.24]]}, {"site": "C1", "mean": 0.25, "tensor": [[0.04, 0.08, -0.13], [0.1, 0.36, 0.2], [-0.19, 0.6, 0.33]]}, {"site": "C2", "mean": 0.23, "tensor": [[0.54, -0.07, 0.08], [-0.15, 0.18, -0.13], [0.36, -0.37, -0.02]]}, {"site": "O1", "mean": -1.35, "tensor": [[-1.05, -0.07, -0.08], [-0.24, -1.56, -0.07], [0.23, -0.07, -1.43]]}, {"site": "O2", "mean": -1.9, "tensor": [[-3.63, -0.12, -0.52], [-0.19, -0.96, 0.11], [-0.6, 0, -1.11]]}, {"site": "O3", "mean": -1.69, "tensor": [[-1.3, -0.57, 0.48], [-0.75, -2.08, 0.79], [0.42, 0.64, -1.71]]}, {"site": "O4", "mean": -1.82, "tensor": [[-1.96, 1.35, 0.14], [1.28, -2.78, -0.14], [-0.23, 0.06, -0.72]]}, {"site": "O5", "mean": -1.46, "tensor": [[-0.85, -0.16, -0.19], [-0.16, -1.06, -0.63], [-0.27, -0.7, -2.49]]}], "infrared_active_frequencies_cm-1": [89, 117, 122, 128, 144, 150, 164, 187, 203, 221, 259, 269, 280, 313, 325, 341, 353, 379, 395, 433, 436, 503, 681, 732, 755, 829, 851, 896, 909, 916, 928, 1020, 1042, 1080, 1187, 1276, 1352, 1367, 1398, 1467, 1480, 1489, 3017, 3044, 3115, 3117, 3253, 3560], "permittivity_that_each_adds": [0.62, 0.1, 0.19, 0.03, 0.1, 0.39, 0.07, 0.01, 0.03, 0.11, 0.01, 0.02, 0.01, 0.14, 0.03, 0.08, 0.05, 0.02, 0.04, 0.02, 0.08, 0.03, 0.01, 0.32, 0.24, 0.08, 0.04, 0.03, 0.01, 0.0, 0.02, 0.0, 0.0, 0.0, 0.0, 0.0, 0.0, 0.0, 0.0, 0.0, 0.0, 0.0, 0.0, 0.0, 0.0, 0.0, 0.01, 0.01], "other_optical_frequencies_cm-1": [75, 97, 101, 113, 136, 161, 173, 203, 209, 232, 263, 278, 300, 302, 328, 355, 372, 425, 447, 473, 476, 489, 593, 741, 760, 828, 848, 850, 879, 890, 949, 1014, 1071, 1118, 1179, 1270, 1331, 1359, 1380, 1473, 1494, 1500, 3018, 3046, 3114, 3118, 3254, 3561], "highest_polar_longitudinal_frequency_cm-1": 3569}, "ground_state": {"method": "r²SCAN+U+rVV10", "program": "dft", "energy_above_hull_meV_per_atom": 199, "magnetic_order": "antiferromagnetic"}, "notes_on_the_results": {"notes": ["Of the 2.97 that the ions add to the mean permittivity, 0.62 comes from the vibration at 89 cm⁻¹ (kinetic energy 49% O, 32% Cu and 17% Mo), 0.39 from that at 150 cm⁻¹ (38% O, 23% Cu, 17% C and 11% Mo) and 0.32 from that at 732 cm⁻¹ (80% O and 18% Mo). The polar vibrations' mean frequency, weighted by what each adds and taken over inverse squares, is 149 cm⁻¹.", "The lowest optical vibration's kinetic energy is 42% Mo, 34% O and 12% Cu, and the highest one's 94% H.", "Where the gap without exact exchange is narrow or closed, as it is here, HSE06's electronic permittivity can be far off.", "The structure's symmetry forbids piezoelectricity.", "For comparison, the crystal was relaxed again and calculated wholly in PBEsol, with a U of 7 eV on Cu and 4.38 eV on Mo, without dispersion forces. Its volume there is 1.7% larger. Its gap on the k-mesh is then 1.66 eV. That gives a mean electronic permittivity of 4.17 and a static one of 7.55, with the lowest vibration at 71 cm⁻¹. That relaxation, and any run in PBEsol with phonons or Berry phases, count in this record's times, but not in its values.", "The remaining notes are on the crystal's structure and ground state.", "The crystal has moments on Cu, which has no U, and in our tests on such compounds the gap in r²SCAN+U+rVV10 was typically a third of HSE06's."]}, "run_times": {"this_property": ["r²SCAN+U+rVV10 finite-difference Γ-point phonons with their ground state (66 atoms, 48 k-points, spin-polarised): 1.8 h on 16 vCPUs (Intel Xeon).", "r²SCAN+U+rVV10 single point with Berry-phase polarisation, 100 runs (66 atoms, 112 k-points, spin-polarised): 54 s to 7.0 min each on 16 vCPUs, summing to 5.9 h.", "HSE06 single point (66 atoms, 16 k-points, spin-polarised): 2.1 min on 16 vCPUs (Intel Xeon).", "HSE06 DFPT permittivity and Born charges with their ground state (66 atoms, 16 k-points, further k-points of its own for the field's response, spin-polarised): 32 min on 32 vCPUs (Intel Xeon).", "PBEsol+U single point, 3 runs (66 atoms, spin-polarised): from 11 s (16 k-points) to 53 s (72 k-points) on 16 vCPUs (Intel Xeon), summing to 88 s.", "PBEsol+U search for the lowest filling of the orbitals (66 atoms, 4 k-points, spin-polarised, light settings): 1.8 min on 4 vCPUs (Intel Xeon).", "PBEsol+U relaxation (66 atoms, 16 k-points, spin-polarised, 9 steps): 68 s on 16 vCPUs (Intel Xeon).", "PBEsol+U single point with band energies, 3 runs (66 atoms, 72 k-points, spin-polarised): from 32 s (bands at 15 k-points) to 2.0 min (bands at 87 k-points) on 16 vCPUs, summing to 4.2 min.", "PBEsol+U DFPT Γ-point phonons, permittivity and Born charges with their ground state (66 atoms, 32 k-points, further k-points of its own for the field's response, spin-polarised): 15 min on 16 vCPUs (AMD EPYC).", "Together these used 147 vCPU-hours."]}}